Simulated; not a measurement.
{"formula": "LiCo2O4", "space_group": "P2/m", "property": "altermagnetism and spin splitting", "method": {"name": "r²SCAN+U (U = 2.3 eV on Co)", "program": "dft", "known_error": "Its classing of a given order agreed with a second analysis for all 137 antiferromagnets in our tests, so it is as sure as the calculated order and structure."}, "notes": ["The remaining notes are on the crystal's structure and ground state.", "A real form can lie above another if it is made at high pressure or temperature. DFT can also misrank two forms, as r²SCAN puts rutile above anatase, and hcp Co above bcc.", "In our tests on oxides, the gap in r²SCAN with a U missed measured ones by 0.5 eV on average, and was about as often too wide as too narrow.", "r²SCAN+U can choose the wrong magnetic order, or give one to a crystal that really has none."], "values": {"is_altermagnet": false, "largest_spin_moment_within_a_sphere_μB": 1.02}, "structure": {"cell": {"a": 4.829, "b": 2.809, "c": 5.091, "beta": 109.9}, "sites": [["Li", "1a", 0, 0, 0], ["Co", "1f", 0, 0.5, 0.5], ["Co", "1g", 0.5, 0, 0.5], ["O", "2m", 0.2321, 0, 0.7015], ["O", "2n", 0.2515, 0.5, 0.2922]], "relaxed_in": "r²SCAN+U (U = 2.3 eV on Co)", "starting_structure": "a calculated one from the Materials Project"}, "ground_state": {"method": "r²SCAN+U", "program": "dft", "energy_above_hull_meV_per_atom": 49, "magnetic_order": "antiferromagnetic"}, "notes_on_the_results": {"notes": ["In the calculated order, spins are opposed in all of the Co1–Co1 pairs at 2.81 Å. An element's sites are numbered as they come in the structure. The real crystal's pattern can be another.", "It isn't an altermagnet, since a translation takes one spin's atoms to the other's, which makes the two spins' bands the same at every k-point. None of the orders that were searched is one.", "The remaining notes are on the crystal's structure and ground state.", "Another structure of this formula, one from the Materials Project in space group I4_1/amd, lies 42 meV per atom below the crystal."]}}